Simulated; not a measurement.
{"formula": "Zr2NiAs", "space_group": "P2_1/m", "property": "phonon-limited electrical resistivity", "method": {"name": "Harmonic phonons and their coupling to the electrons by linear response in r²SCAN, without spin–orbit coupling, and then the Boltzmann equation, whose result our own script scales to the converged plasma energy", "program": "dft", "known_error": "In our tests it gave 0.35 to 1.6 times the measured resistivities of 37 compounds, and typically 0.85 times."}, "notes": ["The mesh of phonons stands for a supercell 13 Å wide. The electrons' smearing of 0.4 eV, with which the phonons were calculated, can hide a weak charge-density wave. For the sums over the Fermi surface, the phonons and their coupling were interpolated onto a much denser mesh.", "The resistivity that is given without an axis is the inverse of the conductivity's mean over directions, the mean free path is a mean too, and the plasma energy a root mean square.", "In our tests on 20 superconductors, λ in r²SCAN was typically 1.5 times the value inferred from experiment."], "caution": "Some of these results are doubtful; see the notes after them.", "structure": {"cell": {"a": 5.331, "b": 3.71, "c": 7.593, "beta": 110.01}, "sites": [["Zr", "2e", 0.2073, 0.25, 0.4206], ["Zr", "2e", 0.7274, 0.25, 0.9343], ["Ni", "2e", 0.1394, 0.25, 0.7968], ["As", "2e", 0.638, 0.25, 0.2904]], "relaxed_in": "r²SCAN", "starting_structure": "a calculated one, made by putting other elements into a structure from the Materials Project or the Crystallography Open Database and relaxing it with the learned potential PET-OMat"}, "values": {"resistivity_300K_microohm_cm": 50, "principal_resistivity_300K_microohm_cm": [27, 64, 120], "directions_of_principal_resistivity": ["along b", "at 16° to a", "at 4° to c"], "resistivity_rise_300K_percent_per_K": 0.36, "resistivity_77K_microohm_cm": 7.4, "resistivity_of_8nm_wire_along_best_of_three_axes_300K_microohm_cm": 35, "current_weighted_mean_free_path_300K_nm": 4.2, "drude_lifetime_300K_fs": 11, "electronic_thermal_conductivity_by_wiedemann_franz_300K_W_per_m_K": 15, "plasma_energy_eV": 2.9, "principal_plasma_energy_eV": [1.8, 2.6, 4.0], "directions_of_principal_plasma_energy": ["at 4° to c", "at 16° to a", "along b"], "root_mean_square_fermi_speed_1e6_m_per_s": 0.32, "states_of_both_spins_at_fermi_level_per_eV_per_atom": 0.58, "electron_phonon_coupling_lambda": 0.35, "transport_electron_phonon_coupling": 0.37, "phonon_energy_below_which_half_of_the_transport_coupling_lies_meV": 18, "phonon_energy_below_which_half_of_the_resistivity_at_77K_lies_meV": 17}, "ground_state": {"method": "r²SCAN", "program": "dft", "energy_above_hull_meV_per_atom": 0, "magnetic_order": "none"}, "notes_on_the_results": {"notes": ["The density of states is averaged over much less than 0.1 eV, and a mean over that range differs from it.", "In μΩ cm, the resistivity is 1207 times the transport coupling, λ_tr, over the square of the plasma energy in eV, times 0.96 for how fully 300 K excites the phonons, and times 1.00 for the rest: the current favours the states that scatter least, and the bands change within kT of the Fermi level. The rise with temperature and the value at 77 K are by Ziman's formula, which at 77 K lay 10 to 80% above the full Boltzmann equation in our tests.", "The wire is a square one along b, the best of three directions at right angles, whose walls scatter every electron diffusely. Wires in other directions may differ: in our two tests on cubic metals, they gave up to 7% more in NiAl, and about twice as much in ReO₃.", "The mean free path isn't scaled to the converged plasma energy, and its convergence with the mesh for the Fermi surface wasn't checked. With an eighth of the points on the mesh for the Fermi surface, the resistivity comes out within 1%, and the wire's differs by under 1%. The full mesh's density of states is within 3% of the converged one. The phonons' own mesh wasn't refined. At q = (0, 0, 0.5), q = (0, 0.5, 0.5), q = (0.5, 0, 0), q = (0.5, 0, −0.5), q = (0.5, 0.5, 0) and q = (0.5, 0.5, −0.5) in the reciprocal axes of the cell that is given, where a distortion would double the primitive cell, the phonons are merely interpolated, so an instability there could be missed."]}, "run_times": {"this_property": ["r²SCAN single point, 2 runs (8 atoms): 10 s (72 k-points) and 35 s (630 k-points) on 4 vCPUs (Intel Xeon).", "r²SCAN relaxation (8 atoms, 270 k-points, 2 steps): 14 s on 4 vCPUs (AMD EPYC 9R45).", "r²SCAN DFPT electron–phonon coupling with its ground state, Boltzmann resistivity and Eliashberg equations (8 atoms, 324 k-points, 12-point q-mesh, 6,144-point fine k- and q-mesh): 91 min on 60 vCPUs (Intel Xeon).", "Together these used 91 vCPU-hours."]}}